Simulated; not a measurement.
{"material": "amorphous Ge₂₈Sb₅Se₄₃Te₂₄", "nominal_atomic_percent": {"Ge": 28.0, "Sb": 5.0, "Se": 43.0, "Te": 24.0}, "how_its_cells_were_made": "A learned potential (a NEP) cooled 6 melts of about 100 atoms (starting temperature 1200 K) at 0.7 K/ps, under 0.3 GPa, and another, PET-MAD, annealed them. VASP, in r²SCAN+rVV10 without spin, then relaxed each glass's atoms and volume at 0 K. The melts were cooled under a load, which was chosen to bring six trial glasses near their measured densities. So fast a quench leaves more disorder than a real glass has, and the composition may really crystallise or unmix.", "cell": "Number 1 of 6. One cell's values scatter about the glass's.", "atoms_in_the_cell": {"Ge": 28, "Sb": 4, "Se": 43, "Te": 24}, "structure": {"method": "A learned potential's quench, last relaxed in r²SCAN+rVV10 by our DFT code.", "cubic_cell_side_angstrom": 14.672, "positions_angstrom": {"Ge": [[13.02, 5.66, 10.01], [13.42, 6.66, 3.74], [2.27, 11.21, 9.92], [1.23, 13.98, 4.0], [14.24, 3.18, 12.53], [12.51, 12.17, 4.31], [0.41, 10.46, 5.16], [1.37, 6.35, 2.15], [9.91, 2.21, 1.53], [6.82, 0.67, 0.65], [7.25, 7.13, 4.05], [10.3, 5.84, 5.08], [3.24, 14.46, 5.47], [14.38, 12.23, 13.21], [0.61, 12.76, 1.87], [2.78, 2.97, 4.83], [9.9, 3.99, 10.3], [4.27, 6.4, 4.48], [3.9, 2.15, 8.68], [10.32, 5.98, 2.52], [3.9, 10.92, 6.54], [13.18, 1.91, 9.88], [9.84, 9.71, 3.86], [7.77, 11.89, 2.26], [9.59, 2.31, 5.17], [5.67, 9.5, 9.44], [13.79, 9.3, 10.36], [13.69, 13.0, 9.86]], "Sb": [[4.46, 12.89, 1.74], [4.89, 5.76, 8.41], [4.67, 3.09, 13.33], [12.14, 1.03, 2.56]], "Se": [[13.83, 13.9, 0.44], [7.93, 11.23, 4.5], [13.92, 10.92, 2.78], [3.44, 5.24, 2.53], [13.32, 10.96, 8.66], [3.25, 4.19, 9.73], [5.98, 2.89, 0.9], [8.94, 1.09, 14.29], [12.74, 0.07, 8.47], [14.12, 7.43, 8.86], [8.95, 7.85, 5.62], [0.64, 1.78, 10.93], [12.47, 6.37, 5.87], [7.29, 14.22, 2.73], [5.85, 9.64, 7.06], [14.31, 4.76, 2.62], [5.24, 14.03, 14.13], [8.29, 7.07, 1.93], [6.25, 5.13, 4.87], [14.28, 5.49, 12.04], [8.68, 0.32, 6.16], [13.01, 3.82, 8.45], [9.83, 11.32, 1.14], [12.5, 13.09, 11.84], [10.85, 13.63, 3.5], [0.79, 7.83, 3.98], [11.54, 10.53, 5.62], [5.96, 10.86, 1.16], [10.75, 6.23, 10.45], [14.36, 13.02, 5.66], [1.15, 9.84, 11.5], [5.78, 2.71, 7.34], [8.36, 2.96, 3.2], [4.49, 1.25, 4.17], [1.39, 13.4, 10.01], [5.32, 8.44, 3.77], [4.66, 13.15, 6.85], [13.16, 10.19, 14.16], [4.29, 0.43, 10.25], [2.01, 10.2, 7.77], [0.72, 2.91, 14.57], [11.94, 7.75, 2.26], [11.92, 2.41, 4.76]], "Te": [[7.74, 1.36, 8.28], [3.01, 5.97, 13.4], [2.61, 1.22, 14.05], [2.77, 6.4, 6.56], [11.98, 9.07, 12.22], [8.17, 9.23, 10.19], [11.74, 2.34, 12.07], [9.19, 4.26, 6.83], [7.47, 4.61, 11.36], [7.4, 7.07, 12.71], [2.95, 10.73, 4.14], [8.87, 10.03, 13.78], [5.47, 6.52, 14.6], [1.91, 1.46, 7.12], [9.28, 11.35, 8.82], [4.71, 11.56, 10.71], [8.08, 13.17, 10.51], [10.92, 4.42, 0.55], [2.38, 11.51, 0.43], [4.15, 7.65, 10.33], [6.25, 1.48, 11.5], [0.67, 1.78, 3.54], [1.27, 7.71, 14.62], [9.15, 12.7, 12.98]]}}, "density": {"method": "The volume that VASP's r²SCAN+rVV10 gave after the learned potential's quench.", "known_error": "It was about 4% under the measured density in 32 chalcogenide glasses and films.", "g_per_cm3": 4.72}, "thermal_conductivity": {"method": "Calculated by the harmonic theory of Allen and Feldman, in r²SCAN+rVV10 without spin, by our plane-wave PAW DFT code. That relaxed the cell's atoms again at its volume, to 0.003 eV/Å, and found its force constants by perturbation theory, at 300 eV and Γ. They were interpolated to 4×4×4 wavevectors, with the long-ranged forces of the Born charges. A mode's diffusivity sums its couplings to the others by the heat flux, and we gave that sum's delta function a Gaussian's standard deviation of 0.35 meV, which is four spacings of the lower half of the modes. The modes have Bose–Einstein statistics, and the structure is frozen at every temperature. Anharmonicity, the long free paths of sound waves, any electrons' heat and a film's interfaces are left out.", "known_error": "It usually reads low, and it failed its check on changes. For about 35 chalcogenide glasses and films at room temperature, it gave a median of about 0.75 of the measured value, and 0.6 to 1.15 for eight in ten. Most bulk selenides read about 0.7, as did Ge₂Sb₂Te₅, the best-measured film, while one laboratory's films and two Te-rich glasses mostly read high. It followed the changes among bulk Ge–Ga–Se glasses, but among like tellurides it did worse than assuming none. Other temperatures are unchecked, and many such glasses soften or crystallise below 600 K.", "cautions": ["Some of these results are doubtful; see the notes after them."], "at_300_k_w_per_m_k": 0.136, "along_x_y_and_z_at_300_k_w_per_m_k": [0.145, 0.164, 0.0988], "by_temperature_w_per_m_k": {"100 K": 0.124, "150 K": 0.131, "200 K": 0.134, "250 K": 0.135, "300 K": 0.136, "400 K": 0.137, "500 K": 0.137, "600 K": 0.137}, "notes_on_the_results": {"cautions": ["In this cell, some interpolated modes away from Γ are imaginary, and are left out."]}}, "dielectric_response": {"method": "Perturbation theory in r²SCAN+rVV10 by our DFT code, on one shifted k-point, with the ions' part from the harmonic modes at Γ. One soft mode can dominate that part in a cell.", "known_error": "These weren't checked against measurements, and defect levels in a quenched cell's gap can inflate them. In 99 chalcogenide cells the electronic constant was a median 6% above that of a method in VASP, and the static one 9%. In this cell, the program warned that the k-points may be too few for this response.", "electronic_dielectric_constant": 9.25, "static_dielectric_constant": 13.4, "mean_born_charges_e": {"Ge": 2.28, "Sb": 2.49, "Se": -1.47, "Te": -0.44}}, "run_times": ["r²SCAN+rVV10 relaxation, perturbation theory with a field and Allen–Feldman sums in our DFT code (99 atoms): 1,145 s on 16 vCPUs (AMD EPYC)."]}